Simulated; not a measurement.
{"film": "amorphous Si₂N₂O", "gas": "H₂O", "method": "Plane-wave PAW DFT in VASP 6.6.1, at Γ, in fixed periodic cells with one neutral molecule or atom of the gas. The learned potential PET-MAD-S 1.6, with D3, proposed the sites and paths, and chose the optimiser's steps. Any structure here was then relaxed on r²SCAN+rVV10's own forces, with a cutoff of 400 eV and VASP's standard PAW datasets for most non-metals. Those settings also gave the vibrations, and leave multiple bonds such as N₂'s about 1% too long. Energies are single points at those structures, with more accurate datasets and a cutoff of 600 eV, in r²SCAN+rVV10, rev-vdW-DF2, PBE0-D3(BJ) and r²SCAN. The last lacks long-range dispersion, and any of them may prefer another site or path than the first's. Spin is assumed to be absent. Energies have no zero-point or thermal term, unless they say so.", "cells": "The film is modelled by 6 periodic cells, with no surface, which were chosen from 32 for a low energy, a wide gap and few dangling bonds. First the learned potential PET-MAD-S 1.6 quenched 1 from the melt at a median of about 60 K/ps, with springs to keep hot anions from pairing; learned NEP potentials quenched 5 from the melt at a median of about 4 K/ps and a chosen density, with springs against gas molecules, and the learned PET-MAD-S 1.6 annealed those. r²SCAN, in an earlier build of our DFT code, then aged each by keeping whichever of over 100 local disturbances lowered it, and r²SCAN+rVV10 relaxed it to zero stress. This case tried 5 of them, with their atoms relaxed again in VASP.", "check_against_measurements": "This case has no verdict of its own. r²SCAN+rVV10's medians, with zero-point energy, were compared with measurements by marks that were set beforehand. Plain, melt-quenched amorphous SiO₂ passes, against silica glass. For He, Ne, H₂, O₂, Ar and N₂ the barriers to diffusion are off by 0.11 eV (14%) on average, and the permeabilities, at 200 to 1,000 °C, by a factor of 5. With Kr too, the permeabilities' activation energies are off by 0.16 eV (19%). Ar's barriers are too high, and O₂'s and N₂'s too low. SiO₂ of ordinary density that was built by bond switching is too open: its permeabilities are about 30 times too high, and their activation energies just miss their mark of 25%. A looser set of four barriers to diffusion, whose real films may differ from these cells, is off by 44%, and misses its mark of 35%. He's in amorphous ZrSiO₄ is within 1%, and water's is too low by under 10% in SiO₂ and by about a quarter in porous SiCOH, but H₂'s in hydrogenated carbon is six times too high. Against membranes that probably have pores or defects, with no mark, the activation energies of He and H₂ in SiC:H are six to eight times too high, and in the most methylated SiCOH, He's is about 20% too high and CO₂'s a third of the measured one. So a deposited film may pass a gas far more easily than these cells do.", "known_errors": "These are of the barrier to permeation in r²SCAN+rVV10, with percentages of the values' mean size. A case's cells scatter by 0.42 eV (37%) on average, as a standard deviation, so a median of five is itself rough. In cells of 22 films, nearly all of light elements, eight k-points or single points in a second code (our DFT code) each moved it by under 0.01 eV (under 1%) on average. Relaxing at the final settings moved it by 0.02 eV (1%), mostly through one cell that fell by a fifth. In the learned potential, eight copies of the cell with one molecule lowered it by 0.04 eV (3%) on average, and by up to 0.12 eV, in the 20 that converged. A harder search from another seed gave the same value, to 0.03 eV, in 24 of 28 cells, a lower one in two, a higher one in one, and no path in one. ", "film_alone": {"atoms_in_a_cell": {"N": 44, "O": 22, "Si": 44}, "density_g_per_cm3": 2.83, "median_gap_at_Γ_eV": {"r²SCAN+rVV10": 3.74, "rev-vdW-DF2": 3.25, "PBE0-D3(BJ)": 5.47, "r²SCAN": 3.81}}, "definitions": "A cell's path is the lowest that was found on which the gas can go on without end, in any one direction, through the periodic film. A window is a narrow place between two voids, and a top is a maximum of the energy along a path. The barrier to permeation is the highest top's energy minus the free gas's, and is negative where the whole path lies below that. The barrier to diffusion is that top's energy minus the cell's lowest site's, for a gas that has come to equilibrium among the sites. The gas has to stay whole, with no new covalent bond, though it may bind to a metal's ion, and H₂O, NH₃, HF and H₂ to any cation. Nothing here includes pinholes, cracks, grain boundaries, pores wider than a cell or transport after a reaction, any of which can carry far more in a real film. The potential searched the windows, dropping any hop in which the gas reacts, and it alone shows that a path joins up. DFT converged those of its tops that could be the highest, and their rivals, and then relaxed to both sides of the highest. A ring is a loop of the film's bonds at that top. The gas is followed in straight lines from the top to the minima on both sides, and may cross the smallest ring well before or after the top, which counts only if that ring is still whole. A larger ring is also named if one was found around the gas at the top. A top's lowest vibration is taken for the one along the path, and is left out. The gas's vibrations are harmonic, with the film held. One whose force constant is negative or under 0.05 eV/Å² is listed as soft, and is raised to that wherever it's used. The film's strain energy is that of its atoms as they stand, with the gas taken away, minus the relaxed film's. Two of the film's atoms count as bonded up to 0.33 Å beyond their covalent radii's sum, but not a metal to a metal, Si or Ge, nor two cations that only share an edge. A bond is listed as broken or made only if their distance also changes by more than 0.5 Å.", "cells_with_a_value": 5, "doubts": ["Some of these results are doubtful; see the notes after them."], "median_barrier_to_permeation_eV": {"r²SCAN+rVV10": 2.7, "rev-vdW-DF2": 2.7, "PBE0-D3(BJ)": 2.67, "r²SCAN": 2.96}, "methods_with_dispersion_agree_on_that": {"on_the_sign": true, "spread_eV": 0.03, "as_a_percent_of_r²SCAN+rVV10's": 1}, "median_barrier_to_diffusion_eV": {"r²SCAN+rVV10": 3.39, "rev-vdW-DF2": 3.3, "PBE0-D3(BJ)": 3.23, "r²SCAN": 3.38}, "r²SCAN+rVV10's_medians_with_the_gas's_zero-point_energy_eV": {"permeation": 2.83, "diffusion": 3.4}, "rough_permeability": {"about": "By transition-state theory at each cell's highest top alone: (kT/h) × (q_top/q_gas) × exp(−E/kT) × L²/(3V) ÷ RT. E is the barrier to permeation with no zero-point energy, L the path's repeat and V the cell's volume. q_top is the partition function of the gas's vibrations there, less the lowest, and q_gas the free ideal gas's in a unit volume, both from the bottoms of their wells. Every method takes r²SCAN+rVV10's vibrations. For a dilute gas, the flux through a film is this times the difference in pressure, divided by the thickness. It leaves out other paths and tops, tunnelling, the film's own motion and any change in the film on heating. It's therefore uncertain by a power of ten at best, and by many where the barrier is high, the film is cold or the cells differ. At 25 °C the median cell's lowest site would be half full at about 1e2 Pa, above which the gas isn't dilute and this may not hold.", "median_log10_of_mol_per_m_s_Pa": {"25 °C": {"r²SCAN+rVV10": -63.4, "rev-vdW-DF2": -63.6, "PBE0-D3(BJ)": -62.8, "r²SCAN": -67.7}, "200 °C": {"r²SCAN+rVV10": -46.1, "rev-vdW-DF2": -46.2, "PBE0-D3(BJ)": -45.7, "r²SCAN": -48.8}, "400 °C": {"r²SCAN+rVV10": -37.3, "rev-vdW-DF2": -37.4, "PBE0-D3(BJ)": -37.1, "r²SCAN": -39.2}, "900 °C": {"r²SCAN+rVV10": -28.3, "rev-vdW-DF2": -28.4, "PBE0-D3(BJ)": -28.2, "r²SCAN": -29.5}}, "r²SCAN+rVV10's_in_each_cell": {"25 °C": [-63.4, -64.3, -63.2, -56.7, -92.5], "200 °C": [-46.1, -46.7, -46.0, -41.8, -64.5], "400 °C": [-37.3, -37.8, -37.2, -34.3, -50.2], "900 °C": [-28.3, -28.7, -28.3, -26.6, -35.8]}}, "by_cell": {"cell 1": {"search": "The potential tried 72 windows and relaxed 52 hops among 47 sites, in 37,484 force calls. The path repeats after 10.9 Å. DFT was run at 4 of its 11 tops, and at 0 of rival paths.", "highest_top": {"energy_above_the_free_gas_eV": {"r²SCAN+rVV10": 2.69, "rev-vdW-DF2": 2.7, "PBE0-D3(BJ)": 2.65, "r²SCAN": 2.95}, "r²SCAN+rVV10": {"it_is": "a converged saddle", "zero-point_energy_above_the_free_gas's_eV": 0.14, "gas's_wavenumbers_per_cm": [440, 510, 670, 970, 1220, 1620, 2590, 3510], "gas's_bonds_Å": [0.98, 1.026], "nearest_contacts_Å": "H···O 1.42, H···O 1.78, H···O 2.04, O···Si 2.05, H···Si 2.27, H···N 2.37", "gas's_Bader_charge": -0.07, "from_its_centre_to_the_untouched_film's_nearest_atom_Å": 1.79, "film's_largest_move_Å": "O 0.55", "film's_strain_energy_eV": 2.13, "film's_bonds_changed": "none", "gas's_atoms_from_its_centre_Å": "O 0.00 -0.06 0.03; H 0.72 0.66 0.00; H -0.72 0.37 -0.47", "film's_atoms_within_4_Å_of_that_centre": "Si 0.64 -1.30 -1.48; O -0.37 -0.14 -2.15; O 1.55 1.82 0.03; N -0.94 1.69 1.49; N 0.78 -2.31 -0.06; Si -1.14 -0.05 2.27; Si 2.33 -1.54 0.27; Si 0.46 2.65 1.06; N 2.56 -0.22 1.35; Si -0.65 -2.76 0.66; N -0.72 -1.78 2.19; N 2.38 -0.99 -1.37; O -2.45 1.38 -0.83; Si -2.54 1.42 0.83; N -2.66 -0.17 1.51; Si 2.69 1.52 1.25; Si 0.03 0.85 -3.30; N -1.62 -2.93 -0.90; N 0.50 -2.42 -2.80; N 1.71 2.56 2.27; N 1.24 -0.65 3.71"}}, "barrier_to_diffusion_eV": {"r²SCAN+rVV10": 3.39, "rev-vdW-DF2": 3.3, "PBE0-D3(BJ)": 3.23, "r²SCAN": 3.38}, "the_step_across_that_top_in_r²SCAN+rVV10": {"gas's_move_Å": 2.8, "film's_largest_move_Å": 1.0, "smallest_ring_found_that_the_gas_passes_through": "Si₇N₅O₂", "top_above_the_minima_on_its_two_sides,_at_the_relaxations'_settings_eV": [1.44, 0.1]}}, "cell 2": {"search": "The potential tried 71 windows and relaxed 20 hops among 45 sites, in 25,125 force calls. The path repeats after 11.3 Å. DFT was run at 1 of its 4 tops, and at 3 of rival paths.", "highest_top": {"energy_above_the_free_gas_eV": {"r²SCAN+rVV10": 2.77, "rev-vdW-DF2": 2.76, "PBE0-D3(BJ)": 2.82, "r²SCAN": 3.03}, "r²SCAN+rVV10": {"it_is": "a converged saddle", "zero-point_energy_above_the_free_gas's_eV": 0.11, "gas's_wavenumbers_per_cm": [490, 620, 760, 930, 1210, 1790, 2390, 2960], "gas's_bonds_Å": [0.999, 1.03], "nearest_contacts_Å": "H···O 1.29, H···N 1.42, O···Si 1.82, H···Si 2.04, H···Si 2.06, O···O 2.29", "gas's_Bader_charge": -0.16, "from_its_centre_to_the_untouched_film's_nearest_atom_Å": 1.89, "film's_largest_move_Å": "O 0.48", "film's_strain_energy_eV": 2.59, "film's_bonds_changed": "none", "gas's_atoms_from_its_centre_Å": "O -0.06 0.03 0.02; H 0.13 -0.96 -0.16; H 0.85 0.41 -0.16", "film's_atoms_within_4_Å_of_that_centre": "Si -1.29 0.83 1.10; O 0.13 -2.25 -0.14; N 1.76 1.18 -0.91; O -2.00 -0.70 1.00; N 0.12 1.96 1.42; Si -1.55 -2.04 0.20; N -1.75 1.95 -0.09; Si 1.27 2.39 0.24; Si 1.39 0.39 -2.59; O -0.41 0.23 3.08; O -2.13 -1.97 -1.27; Si 1.14 -2.80 1.07; N 0.36 -2.25 2.49; N 1.36 -1.32 -3.00; N 0.23 1.39 -3.32; Si -2.75 1.96 -1.41; Si -1.14 3.56 -0.32; Si 0.59 -0.99 3.63; N -2.58 1.31 2.51; N 0.61 3.73 -0.59; O -2.46 1.16 -2.80; Si 0.48 2.73 2.84; O 2.68 2.79 1.01; Si 3.17 1.84 -1.59"}}, "barrier_to_diffusion_eV": {"r²SCAN+rVV10": 3.53, "rev-vdW-DF2": 3.39, "PBE0-D3(BJ)": 3.52, "r²SCAN": 3.53}, "the_step_across_that_top_in_r²SCAN+rVV10": {"gas's_move_Å": 3.7, "film's_largest_move_Å": 0.2, "smallest_ring_found_that_the_gas_passes_through": "Si₆N₄O₂", "top_above_the_minima_on_its_two_sides,_at_the_relaxations'_settings_eV": [2.85, 3.53]}}, "cell 3": {"search": "The potential tried 73 windows and relaxed 58 hops among 51 sites, in 44,362 force calls. The path repeats after 10.5 Å. DFT was run at 2 of its 9 tops, and at 7 of rival paths. It found a dip beside the highest, and so searched on beyond that.", "highest_top": {"energy_above_the_free_gas_eV": {"r²SCAN+rVV10": 2.7, "rev-vdW-DF2": 2.69, "PBE0-D3(BJ)": 2.67, "r²SCAN": 2.96}, "r²SCAN+rVV10": {"it_is": "a converged saddle", "zero-point_energy_above_the_free_gas's_eV": 0.12, "gas's_wavenumbers_per_cm": [390, 620, 850, 900, 980, 1680, 2730, 3160], "gas's_bonds_Å": [0.997, 1.017], "nearest_contacts_Å": "H···O 1.38, H···N 1.78, O···Si 1.93, O···O 2.18, O···Si 2.33, H···N 2.39", "gas's_Bader_charge": -0.09, "from_its_centre_to_the_untouched_film's_nearest_atom_Å": 0.96, "film's_largest_move_Å": "O 1.27", "film's_strain_energy_eV": 3.13, "film's_bonds_changed": "none", "gas's_atoms_from_its_centre_Å": "O 0.03 0.01 -0.06; H -0.43 -0.81 0.26; H -0.09 0.69 0.68", "film's_atoms_within_4_Å_of_that_centre": "Si 0.70 0.10 -1.86; O 1.14 -1.44 -1.25; O -0.63 1.13 1.88; Si 2.11 -1.05 -0.01; N 1.31 1.77 -1.39; N -1.39 -1.62 1.53; N -1.48 2.08 -0.68; O 2.56 0.28 0.91; Si -1.84 -0.03 2.15; N -0.76 0.47 -2.74; Si 0.11 2.82 -0.66; Si -2.11 1.19 -2.08; O 0.48 3.12 0.91; N 2.10 -2.27 1.18; O -3.10 -0.06 -1.66; Si -2.67 2.31 0.60; Si -0.52 2.83 2.15; N -3.14 0.87 1.54; Si -2.09 -2.96 0.54; N 1.45 -0.24 -3.37; O 3.48 -0.74 -0.98; N 1.29 -0.23 3.47; Si 1.81 -1.81 2.85; O -1.22 -3.70 -0.63"}}, "barrier_to_diffusion_eV": {"r²SCAN+rVV10": 3.14, "rev-vdW-DF2": 3.08, "PBE0-D3(BJ)": 3.06, "r²SCAN": 3.14}, "the_step_across_that_top_in_r²SCAN+rVV10": {"gas's_move_Å": 1.9, "film's_largest_move_Å": 0.4, "smallest_ring_found_that_the_gas_passes_through": "Si₇N₆O", "top_above_the_minima_on_its_two_sides,_at_the_relaxations'_settings_eV": [0.74, 0.29]}}, "cell 4": {"search": "The potential tried 72 windows and relaxed 26 hops among 40 sites, in 27,953 force calls. The path repeats after 10.8 Å. DFT was run at 1 of its 12 tops, and at 2 of rival paths.", "highest_top": {"energy_above_the_free_gas_eV": {"r²SCAN+rVV10": 2.29, "rev-vdW-DF2": 2.27, "PBE0-D3(BJ)": 2.31, "r²SCAN": 2.57}, "r²SCAN+rVV10": {"it_is": "a converged saddle", "zero-point_energy_above_the_free_gas's_eV": 0.15, "gas's_wavenumbers_per_cm": [460, 500, 700, 820, 1070, 1700, 3140, 3310], "gas's_bonds_Å": [0.985, 0.992], "nearest_contacts_Å": "H···O 1.62, H···N 1.68, O···Si 1.95, H···Si 2.20, H···Si 2.22, H···N 2.23", "gas's_Bader_charge": -0.11, "from_its_centre_to_the_untouched_film's_nearest_atom_Å": 1.94, "film's_largest_move_Å": "N 0.43", "film's_strain_energy_eV": 1.63, "film's_bonds_changed": "none", "gas's_atoms_from_its_centre_Å": "O 0.02 0.03 0.06; H -0.24 0.51 -0.76; H -0.03 -0.94 -0.15", "film's_atoms_within_4_Å_of_that_centre": "Si -0.65 0.59 1.80; N 0.01 -1.08 2.07; N -1.70 1.51 0.64; O -0.10 1.82 -1.71; N 0.85 -2.33 -0.51; N 2.13 -0.03 -1.39; Si 1.15 -2.16 1.26; Si -0.83 2.62 -0.38; Si 1.39 -1.49 -1.98; Si 1.49 1.45 -2.12; O 0.45 3.05 0.49; O -3.00 -0.53 -0.92; Si -3.12 0.70 0.14; N 0.30 1.76 2.79; N 0.35 -0.89 -3.18; Si 3.31 -0.52 -0.26; Si -1.02 -2.42 2.31; N 2.88 -1.79 1.19; N -1.75 0.47 3.20; N -2.40 -2.55 1.20; Si 1.14 3.07 1.98; O 2.27 2.70 -1.50; N -2.03 -2.76 -1.74"}}, "barrier_to_diffusion_eV": {"r²SCAN+rVV10": 3.02, "rev-vdW-DF2": 2.84, "PBE0-D3(BJ)": 2.99, "r²SCAN": 3.04}}, "cell 5": {"search": "The potential tried 71 windows and relaxed 5 hops among 40 sites, in 15,517 force calls. The path repeats after 11.0 Å. DFT was run at 1 of its 3 tops, and at 0 of rival paths.", "highest_top": {"energy_above_the_free_gas_eV": {"r²SCAN+rVV10": 4.4, "rev-vdW-DF2": 4.46, "PBE0-D3(BJ)": 4.28, "r²SCAN": 4.63}, "r²SCAN+rVV10": {"it_is": "a converged saddle", "zero-point_energy_above_the_free_gas's_eV": 0.16, "gas's_wavenumbers_per_cm": [390, 640, 770, 910, 1090, 1540, 2990, 3510], "gas's_bonds_Å": [0.979, 1.005], "nearest_contacts_Å": "H···O 1.47, O···Si 2.00, O···Si 2.07, H···N 2.08, H···O 2.22, O···N 2.28", "gas's_Bader_charge": -0.08, "from_its_centre_to_the_untouched_film's_nearest_atom_Å": 1.4, "film's_largest_move_Å": "O 0.80", "film's_strain_energy_eV": 2.69, "film's_bonds_changed": "none", "gas's_atoms_from_its_centre_Å": "O 0.05 0.01 0.04; H -0.49 -0.82 -0.12; H -0.34 0.68 -0.56", "film's_atoms_within_4_Å_of_that_centre": "Si 0.60 1.34 1.44; Si 1.90 0.21 -0.86; O -1.87 -0.84 -0.62; N 1.43 1.69 -0.09; N 2.02 -1.14 0.21; N -1.36 1.07 1.73; O 1.10 -0.41 -2.19; Si -2.55 0.08 0.62; N 1.55 0.28 2.44; Si -2.39 0.28 -1.76; O -1.49 1.57 -2.24; Si 2.36 -1.10 1.83; O 0.90 -3.00 -1.39; Si 0.88 -1.97 -2.67; Si 2.19 -2.67 -0.45; Si -1.77 -0.23 2.99; N -2.88 -0.91 1.91; N -3.45 0.89 -0.55; Si 1.64 3.31 0.33; N 1.01 2.98 1.99; O 3.44 0.45 -1.39; N 1.57 -2.39 2.64"}}, "barrier_to_diffusion_eV": {"r²SCAN+rVV10": 5.04, "rev-vdW-DF2": 5.04, "PBE0-D3(BJ)": 4.83, "r²SCAN": 5.03}, "the_step_across_that_top_in_r²SCAN+rVV10": {"gas's_move_Å": 6.6, "film's_largest_move_Å": 0.4, "smallest_ring_found_that_the_gas_passes_through": "Si₆N₃O₃", "top_above_the_minima_on_its_two_sides,_at_the_relaxations'_settings_eV": [4.16, 5.0]}}}, "notes_on_the_results": {"doubts": ["The gas broke up or bonded to the film in 187 of the learned potential's 1090 relaxations to a site, and in r²SCAN+rVV10's runs at 3 of 36 sites and tops. Those runs are left out. Many starts force it into tight places, so that share isn't a likelihood. Such a reaction could hold it more tightly, or carry it through in another form. A path also has to go round any hop in which it reacts, which can make the barrier far higher.", "In r²SCAN+rVV10 the gas reacts with the film on its way down from cell 4's highest top. That top is still counted, but the gas wouldn't stay whole on that path."]}, "run_times": ["r²SCAN+rVV10 relaxation and vibrations of the free gas, in VASP (3 atoms): 507 s on 16 vCPUs (Intel Xeon).", "single points in r²SCAN+rVV10, then rev-vdW-DF2, then r²SCAN, then PBE0-D3(BJ), in VASP, 16 runs (3 to 113 atoms): 158 to 1,944 s each on 16 vCPUs (AMD EPYC, Intel Xeon).", "r²SCAN+rVV10 relaxation of the film alone, in VASP, 11 runs (110 atoms): 142 to 354 s each on 16 vCPUs (AMD EPYC, Intel Xeon).", "the search for sites and paths with the learned potential PET-MAD-S 1.6, 5 runs (113 atoms): 1,880 to 6,617 s each on 16 vCPUs (AMD EPYC, Intel Xeon).", "r²SCAN+rVV10 relaxation of the gas at a site, in VASP, 15 runs (113 atoms): 101 to 847 s each on 16 vCPUs (AMD EPYC, Intel Xeon).", "r²SCAN+rVV10 search for the saddle at a top, in VASP, 22 runs (113 atoms): 274 to 1,786 s each on 16 vCPUs (AMD EPYC, Intel Xeon).", "r²SCAN+rVV10 relaxations from both sides of the highest top, in VASP, 5 runs (113 atoms): 779 to 2,074 s each on 16 vCPUs (AMD EPYC, Intel Xeon).", "single points in r²SCAN+rVV10, in VASP, 10 runs (110 atoms): 177 to 280 s each on 16 vCPUs (AMD EPYC, Intel Xeon).", "r²SCAN+rVV10 vibrations of the gas in the held film, in VASP, 10 runs (113 atoms): 676 to 858 s each on 16 vCPUs (AMD EPYC, Intel Xeon)."]}